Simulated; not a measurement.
{"series": "Knocking atoms off a rearranged form of amorphous Si₃N₄ with NH₂ and NH, then modified (added HF: 8 in the cell, or 6.9 per nm²), along the normal", "what_changes": "the kicked atoms", "about": "These values are gathered from the members' own records, and the series may have further members that aren't given here. A pair of members is compared in the methods that have both. The methods disagree on it if two put it in opposite orders, each by more than any stated margin, and it's otherwise too close to tell if one is within that margin. Signs are counted likewise. A percentage is null where the mean size is within the margin. Agreement between methods doesn't show that they're right.", "quantities": [{"quantity": "the least kick that takes it off, in eV", "methods_and_checks": ["Molecular dynamics in r²SCAN in VASP, on few k-points, with each threshold found to within 3%. Where surfaces are compared, each has one site, chosen for its few bonds to the host, and beside a foreign atom if any is. It needn't be the easiest site. A group's atoms all get the same velocity, and the threshold for a recoil of just one of them could be quite different. A sample was searched again in other functionals. Three thresholds in r²SCAN were checked against electron-beam damage. A threshold's largest part is the energy to free an atom, which was checked by 24 elements' cohesive energies, without zero-point or spin–orbit terms. In r²SCAN those are a mean of 0.36 eV (6%) off, and the differences between elements 0.51 eV (25%), of which 94% have the right sign. The three thresholds meet the marks that were set beforehand, and those differences miss theirs, of 20%. Neither check has a surface of this sort, so it's unchecked."], "members": [{"member": "Si from atom 56, with 4 bonds to F and N", "note": "SiF₃ leaves. Its own record lists doubts.", "r²SCAN": 20.7}, {"member": "SiF₂ from atom 56, with 2 bonds to N", "note": "SiF₃ leaves. Its own record lists doubts.", "r²SCAN": 14.2}, {"member": "SiF₂(NH₂)(NH₃) from atom 102, with 1 bond to N", "note": "SiF₂(NH₂)₂(NH₃) leaves. Its own record lists doubts.", "r²SCAN": 7.77}]}, {"quantity": "the frozen removal energy, in eV", "methods_and_checks": ["In VASP, on few k-points. The energy to take the kicked atoms far away with every atom frozen, theirs and the slab's, as single points on the r²SCAN structure. The slab and the free atoms are each neutral, and each the lowest that a few starting spins led to. The other methods start from r²SCAN's electronic states, and only rVV10 has long-range dispersion. Nothing relaxes, so it's more than a desorption energy. It can't be measured."], "members": [{"member": "Si from atom 56, with 4 bonds to F and N", "note": "Its own record lists doubts.", "r²SCAN": 20.28, "r²SCAN+rVV10": 20.44, "PBEsol": 20.15, "RPBE": 18.36, "HSE06": 20.66}, {"member": "SiF₂ from atom 56, with 2 bonds to N", "note": "Its own record lists doubts.", "r²SCAN": 8.58, "r²SCAN+rVV10": 8.88, "PBEsol": 8.48, "RPBE": 7.2, "HSE06": 8.46}, {"member": "SiF₂(NH₂)(NH₃) from atom 102, with 1 bond to N", "note": "Its own record lists doubts.", "r²SCAN": 5.8, "r²SCAN+rVV10": 6.12, "PBEsol": 5.95, "RPBE": 4.9, "HSE06": 5.67}], "agreement": {"margin": 0.1, "all methods": {"on_each_member's_sign": {"agree": 3, "disagree": 0}, "on_each_pair's_order": {"agree": 3, "disagree": 0}}, "r²SCAN+rVV10 against r²SCAN": {"on_each_member's_sign": {"agree": 3, "disagree": 0}, "on_each_pair's_order": {"agree": 3, "disagree": 0}, "mean_difference": 0.26, "mean_absolute_difference_as_percent_of_the_mean_size": 2.3, "mean_absolute_difference_in_changes_between_members_as_percent_of_their_mean_size": 1.1}, "PBEsol against r²SCAN": {"on_each_member's_sign": {"agree": 3, "disagree": 0}, "on_each_pair's_order": {"agree": 3, "disagree": 0}, "mean_difference": -0.0267, "mean_absolute_difference_as_percent_of_the_mean_size": 1.1, "mean_absolute_difference_in_changes_between_members_as_percent_of_their_mean_size": 1.9}, "RPBE against r²SCAN": {"on_each_member's_sign": {"agree": 3, "disagree": 0}, "on_each_pair's_order": {"agree": 3, "disagree": 0}, "mean_difference": -1.4, "mean_absolute_difference_as_percent_of_the_mean_size": 12.1, "mean_absolute_difference_in_changes_between_members_as_percent_of_their_mean_size": 7.0}, "HSE06 against r²SCAN": {"on_each_member's_sign": {"agree": 3, "disagree": 0}, "on_each_pair's_order": {"agree": 3, "disagree": 0}, "mean_difference": 0.0433, "mean_absolute_difference_as_percent_of_the_mean_size": 1.8, "mean_absolute_difference_in_changes_between_members_as_percent_of_their_mean_size": 3.5}}}]}